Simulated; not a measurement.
{"material": "amorphous Ga₃₄In₃₃Zn₃₃ oxide", "nominal_atomic_percent": {"Ga": 14.56, "In": 14.13, "O": 57.17, "Zn": 14.13}, "how_its_cells_were_made": "The learned potential PET-MAD-S 1.6 cooled 6 melts of about 99 atoms (starting temperature 3100 to 3500 K) at 68 to 77 K/ps, with its pressure corrected to DFT's, to 45% of their starting temperature, and then to 300 K in a few ps. VASP, in r²SCAN+rVV10 without spin, then relaxed each glass's atoms and volume at 0 K. Springs kept the hot anions from pairing. So fast a quench leaves more disorder than a real glass has, and the composition may really crystallise or unmix.", "cell": "Number 6 of 6. One cell's values scatter about the glass's.", "atoms_in_the_cell": {"Ga": 14, "In": 14, "O": 56, "Zn": 14}, "structure": {"method": "A learned potential's quench, last relaxed in r²SCAN+rVV10 by our DFT code.", "cubic_cell_side_angstrom": 10.793, "positions_angstrom": {"Ga": [[4.38, 7.14, 5.81], [2.64, 4.88, 4.57], [6.03, 4.72, 9.78], [6.46, 2.48, 7.82], [3.62, 5.04, 1.41], [6.89, 6.95, 7.5], [9.18, 2.03, 0.38], [5.1, 7.11, 2.76], [4.46, 9.9, 0.45], [4.29, 1.12, 2.68], [6.58, 0.39, 10.15], [8.99, 3.34, 3.19], [0.15, 9.3, 6.6], [8.39, 7.75, 3.15]], "In": [[0.14, 0.78, 8.66], [9.88, 8.91, 0.78], [1.42, 0.3, 0.73], [1.3, 5.1, 9.57], [3.64, 2.57, 10.45], [1.29, 2.79, 2.81], [2.05, 0.9, 5.61], [6.66, 1.81, 4.83], [2.16, 8.29, 8.45], [3.68, 3.4, 6.98], [6.49, 4.12, 2.07], [2.14, 9.2, 3.4], [0.15, 6.25, 3.46], [9.73, 1.76, 5.84]], "O": [[4.15, 6.81, 1.19], [6.92, 8.77, 7.75], [1.1, 9.68, 5.11], [1.66, 7.11, 10.04], [2.56, 4.51, 2.8], [2.09, 1.32, 9.77], [5.24, 10.33, 2.33], [2.87, 9.51, 1.25], [6.3, 0.67, 8.41], [10.05, 5.26, 9.65], [5.17, 5.32, 3.2], [2.41, 4.23, 0.22], [8.36, 3.35, 1.43], [3.37, 0.13, 4.05], [3.65, 1.28, 6.92], [3.75, 9.53, 9.45], [7.8, 1.75, 6.64], [0.06, 10.13, 10.21], [8.47, 6.08, 7.47], [7.04, 5.6, 0.46], [1.12, 5.67, 5.19], [2.04, 4.42, 7.84], [2.82, 1.73, 1.73], [4.79, 3.37, 8.81], [10.56, 4.2, 3.1], [2.42, 3.13, 5.19], [4.93, 0.93, 0.1], [6.71, 7.88, 2.49], [9.74, 2.29, 9.45], [5.87, 6.43, 8.99], [9.24, 7.02, 4.56], [4.19, 8.05, 4.14], [0.47, 1.42, 4.21], [5.7, 3.24, 6.19], [10.66, 1.69, 1.48], [5.57, 2.36, 3.12], [9.66, 3.89, 6.42], [6.19, 6.69, 5.82], [0.29, 7.74, 7.53], [7.98, 0.59, 0.49], [1.51, 10.17, 7.72], [7.32, 3.63, 9.0], [8.66, 1.66, 3.92], [3.79, 8.19, 7.13], [8.75, 9.54, 2.59], [3.95, 5.36, 5.73], [7.65, 4.32, 4.04], [6.19, 9.35, 10.76], [0.49, 9.85, 2.19], [1.75, 7.29, 2.71], [9.62, 6.95, 1.87], [5.0, 4.0, 0.58], [8.75, 7.77, 10.22], [6.49, 10.57, 5.21], [0.67, 1.9, 6.97], [9.58, 10.52, 6.89]], "Zn": [[9.68, 7.09, 8.64], [5.92, 4.86, 5.04], [8.97, 5.83, 0.37], [6.78, 7.48, 10.51], [0.79, 4.06, 6.42], [2.35, 7.62, 0.91], [7.54, 10.45, 6.93], [10.04, 0.3, 3.08], [3.18, 0.34, 8.44], [7.06, 10.05, 1.9], [8.85, 5.48, 5.65], [5.07, 9.79, 4.36], [5.17, 9.1, 8.26], [9.14, 3.97, 8.39]]}}, "density": {"method": "The volume that VASP's r²SCAN+rVV10 gave after the learned potential's quench.", "known_error": "It was 4% from the measured density (root mean square) in 45 oxide glasses and dense films.", "g_per_cm3": 5.8}, "thermal_conductivity": {"method": "Calculated by the harmonic theory of Allen and Feldman, in r²SCAN+rVV10 without spin, by our plane-wave PAW DFT code. That relaxed the cell's atoms again at its volume, to 0.003 eV/Å, and found its force constants by perturbation theory, at 500 eV and Γ. They were interpolated to 4×4×4 wavevectors, with the long-ranged forces of the Born charges. A mode's diffusivity sums its couplings to the others by the heat flux, and we gave that sum's delta function a Gaussian's standard deviation of 1 meV, which is four spacings of the lower half of the modes. The modes have Bose–Einstein statistics, and the structure is frozen at every temperature. Anharmonicity, the long free paths of sound waves, any electrons' heat and a film's interfaces are left out.", "known_error": "It usually reads low, and it failed its check on films. For about 55 bulk oxide glasses at room temperature, it gave a median 0.8 of the measured value, and 0.65 to 1.1 for eight in ten. About a quarter of those were measured as diffusivities, which we multiplied by our own heat capacities. For 19 oxide and nitride films the median was 0.8 too, but that range was 0.5 to 1.6, and it predicted the changes between one laboratory's films no better than assuming none. In–Zn and In–Ga–Zn oxides read 0.45 to 0.75, and no oxide of Hf or Zr could be checked. Other temperatures are nearly unchecked, and the cold values can be much lower still, as Si₃N₄'s was at 100 K.", "at_300_k_w_per_m_k": 0.745, "along_x_y_and_z_at_300_k_w_per_m_k": [0.763, 0.705, 0.765], "by_temperature_w_per_m_k": {"100 K": 0.435, "150 K": 0.562, "200 K": 0.647, "250 K": 0.705, "300 K": 0.745, "400 K": 0.793, "500 K": 0.82, "600 K": 0.835}}, "dielectric_response": {"method": "Perturbation theory in r²SCAN+rVV10 by our DFT code, on a shifted 2×2×2 mesh, with the ions' part from the harmonic modes at Γ. One soft mode can dominate that part in a cell.", "known_error": "These weren't themselves checked against measurements. In 356 oxide cells both constants were a median 2% above those of a method in VASP, whose static constant erred by about 25% against measured oxides. That one was 1.6 to 1.8 times too high for five of nine films with much La or Zr, and only 0.4 to 0.6 of the four highest measured constants, those of Nb₂O₅, SrTa₂O₆, LaLuO₃ and a bismuth borate.", "electronic_dielectric_constant": 3.97, "static_dielectric_constant": 13.8, "mean_born_charges_e": {"Ga": 2.84, "In": 3.18, "O": -2.04, "Zn": 2.13}}, "run_times": ["r²SCAN+rVV10 relaxation, perturbation theory with a field and Allen–Feldman sums in our DFT code (98 atoms): 503 s on 16 vCPUs (AMD EPYC)."]}